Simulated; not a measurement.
{"molecule": "TeO2Br", "what": "The cross section and rate for the ionisation of bromodioxotellurium by electrons, with its polarisability, in the gas", "formula": "BrO2Te", "about": "Each species is calculated as one molecule in vacuum, in its lowest form found. Molecules are chosen to fill series, and some have never been made.", "series": ["The ions of MO2Br, in the gas", "The ions of TeO2X, in the gas", "The ions of TeOₙBr, in the gas", "The ions of TeO2Brₙ, in the gas"], "method": {"structure": "The lowest form found of the neutral, a doublet, from starts that the learned potential OrbMol-v2 proposed. It was relaxed in ωB97X-D3(BJ), in PySCF.", "cross_section": "The binary-encounter-Bethe (BEB) model of Kim and Rudd (Phys. Rev. A 50, 3954), a formula with no fitted constant, on the binding and kinetic energies of Hartree–Fock orbitals from PySCF 2.15.1. Those are in def2-TZVP. The level with the largest share (35%) of the orbital that ωB97X-D3(BJ)'s ion lacks is moved to ωB97M-V's vertical ionisation energy, as is any that lies above that, and the others keep Hartree–Fock's energies, which are often too deep. The rates depend strongly on those levels, so they're rougher than the peak. It's the total over all the ions that a collision gives, but leaves out excitation followed by autoionisation. Orbitals of like energies are listed together. Atoms beyond Ne have that basis uncontracted, and SBKJC core potentials, after Huo and Kim (Chem. Phys. Lett. 319, 576). Ionisation from those cores is left out.", "on_G₀W₀'s_levels": "The same sum, on ωB97X-D3(BJ)'s orbitals in that basis, with their binding energies from PySCF's G₀W₀ (density-fitted, by analytic continuation), and with no level moved. Each estimates a band of the photoelectron spectrum, without spin–orbit coupling, though beyond about 20 eV a real band often breaks up into satellites. Levels that DFT puts deeper than 40 eV only keep DFT's energies, and are marked so. A level's make-up is Löwdin's, in the free atoms' orbitals. Each spin has levels of its own, which only roughly stand for the ion's multiplets.", "dipole_and_polarisability": "ωB97M-V without its VV10 term, in PySCF, with all electrons in x2c-TZVPPall and diffuse functions. The polarisability is the electronic part alone, from the dipole in small static fields."}, "checks_against_measurements": ["On 13 measured peak cross sections of main-group molecules (etchants, CO2 and halides of Si, Ga, Ge and Sn), BEB on Hartree–Fock's levels is off by a mean of 1.54 Å² (20.6%), and it misses the limits that were set beforehand (20% in values, 50% in their differences, and 85% of those with the right sign). Its mean signed error is -9.8%, and its largest is 3.71 Å². Its differences between related molecules are 38% off, and 10 of the 11 that are clearly not zero have the right sign. On those 13, BEB on G₀W₀'s levels is off by 22.7%, and misses the limits too. On 7 more (alcohols, oxides of nitrogen and C2H2), which are too few to judge, the two are off by 12.5% and 20.6%, or 16.1% and 19.5% with a rough value for SiMe4.", "The rates, and the cross sections away from the peak, aren't checked.", "On 240 measured photoelectron bands up to 20 eV, of 50 small closed-shell molecules with no metal (matched in order), G₀W₀ is off by a mean of 0.24 eV (1.6%) and at most 1.0 eV, which passes the limit of 3% that was set beforehand. On 58 measured first bands of closed shells, many with heavy atoms, G₀W₀ is off by a mean of 0.15 eV (1.3%) and at most 0.5 eV, which passes the limit of 3% that was set beforehand. Radicals' aren't checked.", "On 16 measured polarisabilities (of hydrides, halides, three metallocenes and OsO4), ωB97M-V is off by a mean of 0.31 Å³ (3.6%), which passes the limit of 6% that was set beforehand, as do its trends. It had no case like this one, so this counts as unchecked."], "doubts": ["Some of these results are doubtful; see the notes after them."], "vertical_ionisation_energy_eV": {"ωB97M-V": 10.6, "PBE0-D3(BJ)": 10.56, "r²SCAN-D4": 10.6, "B2GP-PLYP-D3(BJ)": 10.98, "CCSD(T)": 10.79}, "Hartree–Fock_orbitals_[binding_eV,kinetic_eV,electrons]": [[10.8, 41.4, 1], [11.9, 26.7, 1, "moved to the ionisation energy"], [12.4, 21.6, 2], [12.5, 25.5, 1], [12.7, 25.8, 1], [12.7, 35.1, 1], [13.9, 58.5, 1], [14.5, 62.9, 1], [14.8, 48.0, 1], [15.0, 58.5, 1], [15.1, 40.1, 1], [15.1, 46.4, 1], [16.2, 38.1, 1], [16.5, 45.0, 1], [16.9, 45.0, 1], [17.8, 58.6, 1], [21.4, 35.0, 1], [22.6, 34.6, 1], [29.2, 14.4, 2], [34.0, 73.6, 1], [35.5, 60.8, 1], [36.3, 78.0, 1], [37.5, 68.5, 1], [560.7, 794.7, 4]], "BEB_cross_section_Å²": {"12 eV": 0.144, "15 eV": 1.05, "20 eV": 3.23, "30 eV": 6.35, "50 eV": 9.02, "70 eV": 9.68, "100 eV": 9.53, "200 eV": 7.68, "500 eV": 4.56, "1000 eV": 2.78}, "its_peak": {"eV": 78, "Å²": 9.72}, "BEB_rate_coefficient_for_Maxwellian_electrons_m³_per_s": {"kT = 2 eV": {"value": 1.5e-16, "with_the_methods'_highest_and_lowest_ionisation_energies": [1.4e-16, 1.5e-16]}, "kT = 3 eV": {"value": 1.5e-15, "with_the_methods'_highest_and_lowest_ionisation_energies": [1.4e-15, 1.5e-15]}, "kT = 5 eV": {"value": 1.1e-14, "with_the_methods'_highest_and_lowest_ionisation_energies": [1.1e-14, 1.1e-14]}, "kT = 10 eV": {"value": 6.3e-14, "with_the_methods'_highest_and_lowest_ionisation_energies": [6.2e-14, 6.3e-14]}}, "on_G₀W₀'s_levels": {"G₀W₀_levels_[binding_eV,kinetic_eV,electrons,make-up]": [[11.0, 40.5, 1, "41% O 2p, 31% Br 4p"], [11.0, 55.7, 1, "92% O 2p"], [11.4, 43.3, 1, "54% O 2p, 46% Br 4p"], [11.6, 37.9, 2, "57% Br 4p, 42% O 2p"], [11.8, 31.5, 2, "66% Br 4p, 31% O 2p"], [12.0, 42.4, 1, "56% O 2p, 42% Br 4p"], [12.0, 58.5, 1, "87% O 2p"], [12.4, 48.7, 2, "72% O 2p, 26% Br 4p"], [13.7, 33.3, 1, "47% O 2p, 37% Te 5p"], [13.8, 48.9, 1, "65% O 2p"], [14.2, 38.8, 1, "55% O 2p, 34% Te 5p"], [14.5, 32.6, 1, "38% O 2p, 28% Te 5p"], [14.6, 55.2, 1, "75% O 2p"], [14.9, 32.2, 1, "37% O 2p, 30% Br 4p"], [19.3, 37.0, 1, "41% Te 5s, 22% O 2s"], [19.9, 35.6, 1, "43% Te 5s, 20% O 2s"], [25.3, 15.9, 2, "84% Br 4s"], [28.6, 75.3, 1, "82% O 2s"], [29.5, 77.1, 1, "82% O 2s"], [30.0, 57.6, 1, "64% O 2s, 25% Te 5s"], [30.8, 60.9, 1, "67% O 2s, 23% Te 5s"], [523.8, 793.9, 4, "100% O 1s", "DFT's"]], "BEB_cross_section_Å²": {"12 eV": 0.158, "15 eV": 1.53, "20 eV": 4.12, "30 eV": 7.61, "50 eV": 10.6, "70 eV": 11.2, "100 eV": 11.0, "200 eV": 8.79, "500 eV": 5.19, "1000 eV": 3.15}, "its_peak": {"eV": 76, "Å²": 11.3}, "BEB_rate_coefficient_for_Maxwellian_electrons_m³_per_s": {"kT = 2 eV": 2e-16, "kT = 3 eV": 2e-15, "kT = 5 eV": 1.4e-14, "kT = 10 eV": 7.6e-14}, "agreement": "Its first level, at 10.99 eV, is 3% above ωB97M-V's vertical ionisation energy without its spin–orbit shift. Its peak is 16% above that on Hartree–Fock's levels, and its rate at kT = 3 eV is 33% above theirs."}, "in_ωB97M-V": {"dipole_moment_D": 2.95, "mean_polarisability_Å³": 11.4}, "atoms_in_ωB97X-D3(BJ)_Å": "Te 0.000 0.000 0.000; O 1.295 -1.047 -0.659; O 0.466 1.709 0.269; Br -0.419 -0.890 2.261", "notes_on_the_results": {"doubts": ["In ωB97M-V, TeO2Br⁺ at the neutral's structure is a mixture of spins (⟨S²⟩ is 0.84, against 0.00 for a pure singlet), and no energy is corrected for that."]}, "run_times": ["ωB97X-D3(BJ) relaxations of a neutral species, with its vibrations, and its single points in four functionals and with spin–orbit coupling, and its ions at that structure, its Hartree–Fock orbitals and its dipole in small fields, in PySCF (4 atoms): 606 s on 4 vCPUs (AMD EPYC).", "ωB97X-D3(BJ) single points of a neutral and its cation, with the neutral's Hartree–Fock orbitals and G0W0 levels, in PySCF (4 atoms): 89 s on 4 vCPUs (AMD EPYC)."]}